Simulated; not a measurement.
{"formula": "Mn(CO3)(SO4)", "space_group": "P2_1/m", "property": "magnetocrystalline anisotropy and orbital moments", "method": {"name": "r²SCAN with spin–orbit coupling, in the projected form, by second variation", "program": "dft", "known_error": "On insulators with first-row d³ or high-spin d⁵ ions in our tests, it missed the measured anisotropy by up to 0.35 meV per magnetic atom. On eight of those in the DFT code, second variation missed by up to 0.13 meV, which was half of that crystal's measured value, and gave the wrong sign for one with a tiny anisotropy. r²SCAN has no unique form for spins that can tilt. On 60 random magnets with small cells, in the DFT code but with older PAW data and coarser k-meshes, the spin–orbit part in its multicollinear form, which we trust less, differed from the projected form's by a median of 21%, and had the other sign for 6. In the projected form, second variation came within 10% of self-consistent runs for 56 of the 58 of those that had both."}, "notes": ["The anisotropy is for 0 K, and includes the dipolar energy. We haven't tested the orbital moments against measurements.", "An element's sites are numbered as they come in the structure.", "The remaining notes are on the crystal's structure and ground state.", "In our tests on oxides, the gap in r²SCAN with a U missed measured ones by 0.5 eV on average, and was about as often too wide as too narrow.", "r²SCAN+U+rVV10 can choose the wrong magnetic order, or give one to a crystal that really has none."], "caution": "Some of these results are doubtful; see the notes after them.", "structure": {"cell": {"a": 4.977, "b": 6.097, "c": 7.828, "beta": 96.38}, "sites": [["Mn", "2e", 0.208, 0.25, 0.3081], ["C", "2e", 0.2884, 0.25, 0.0219], ["S", "2e", 0.7355, 0.25, 0.5846], ["O", "2e", 0.0473, 0.25, 0.0807], ["O", "2e", 0.335, 0.25, 0.8749], ["O", "2e", 0.4418, 0.25, 0.5285], ["O", "2e", 0.4726, 0.25, 0.1601], ["O", "2e", 0.8805, 0.25, 0.4322], ["O", "4f", 0.1902, 0.5611, 0.3022]], "relaxed_in": "r²SCAN+U+rVV10 (U = 1.7 eV on Mn)", "starting_structure": "a calculated one from the Alexandria database"}, "values": {"anisotropy_constant_MJ_per_m3": 0.29, "anisotropy_energy_meV_per_magnetic_atom": 0.21, "easy_axis": "[1 0 0.15]", "direction_is_clear_of_the_known_error": false, "orbital_moments_μB": {"spins along [1 0 0.15]": {"Mn": -0.018, "O1": -0.002, "O4": -0.002}, "spins along [−0.21 0 1]": {"Mn": -0.015, "O1": -0.001, "O4": -0.001}}}, "ground_state": {"method": "r²SCAN+U+rVV10", "program": "dft", "energy_above_hull_meV_per_atom": 111, "magnetic_order": "antiferromagnetic"}, "notes_on_the_results": {"notes": ["In the calculated order, spins are opposed in all of the Mn–Mn pairs at 4.90 Å and in half at 4.98 Å. The real crystal's pattern can be another.", "Spin–orbit coupling is added to the collinear state by second variation. In r²SCAN the spin moments within atomic spheres are Mn ±2.59, O1 ±0.03, O4 ±0.04 μB. This calculation leaves out the U, so its moments and gap differ from the ground state's. Without spin–orbit coupling, and on a rough k-mesh, the gap is about 1.1 eV.", "The easiest direction comes out as [1 0 0.15]. Spins along [−0.21 0 1] cost 0.212 meV per magnetic atom more, and along b, the hardest, 0.215. The barrier between the first two is K = 0.287 MJ/m³, to within about 0.004 from the k-points and their smearing. In our tests on insulators semilocal functionals have missed by as much as this K, so which direction is easiest is in some doubt.", "In meV per magnetic atom, the energy along [−0.21 0 1] less that along [1 0 0.15] is made of +0.197 from spin–orbit coupling in second variation and +0.015 from the dipolar fields between the atoms (without a sample's shape). Half the change in each element's spin–orbit energy is Mn +0.187, C +0.000, S +0.000, O +0.010. That splits what two elements cause together equally between them, and would add up to the first part if second order were exact.", "Orbital moments are means over a site's atoms, projected on orthogonalised (Löwdin) atomic orbitals, in second variation, and positive where parallel to the atom's spin.", "The dipolar part is summed over the spin density of the run without spin–orbit coupling. It leaves out each atom's field on itself, taking an atom to be all the points that lie nearest to it. With touching spheres as the atoms, it would be +0.025 meV per magnetic atom, in place of +0.015.", "In its projected form, r²SCAN sees the spin density only along the direction that is being tested, so a tilt of the spins away from that direction has no exchange field.", "The finest k-mesh has 576 points, with a smearing of 0.05 eV. The directions are compared by their free energies at that smearing. The PAW data and the cutoff, of 594 eV, are the defaults of the DFT code.", "The remaining notes are on the crystal's structure and ground state.", "In rougher runs, whose k-points may differ, another magnetic order lies only 1.4 meV per Mn above the one that is given, and has a gap in r²SCAN+U+rVV10 that is about 0.4 eV wider."]}, "run_times": {"this_property": ["r²SCAN single point (20 atoms, 72 k-points, spin-polarised): 49 s on 4 vCPUs (Intel Xeon).", "NumPy and SciPy, dipolar sum over the spin density: 21 s on 4 vCPUs (Intel Xeon).", "r²SCAN single point with force-theorem magnetic anisotropy, continued from the converged state (20 atoms, 72 k-points, 576-point k-mesh for the non-self-consistent bands, spin-polarised): 7.8 min on 4 vCPUs (Intel Xeon).", "Together these used 36 vCPU-minutes."]}}